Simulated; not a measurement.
{"formula": "Y4C2SbS", "space_group": "P-6m2", "property": "relaxed structure and formation energy", "method": {"name": "r²SCAN", "program": "dft", "known_error": "On compounds other than oxides and halides in our tests, it missed measured formation enthalpies by 0.06 eV per atom and volumes by 1.6% on average. Its competing phases and elements may have used any of our builds. Put on one zero, their energies agreed within 0.13 meV per atom in nine of ten, but about one magnetic run in fifty ended in another state."}, "notes": ["A learned potential took the relaxation's first steps, and DFT finished it. No distortion of lower symmetry was looked for, except any that an order of spins or orbitals brings, so the crystal may be unstable against one.", "The values with spin–orbit coupling rest on a further run, with no atom moved. All the others leave it out.", "The hull is built from a list of measured and predicted phases of these elements, in the same method. Most of those were relaxed by a learned potential and then loosely by DFT, which in a few left the potential's cell as it was.", "In our tests the cohesive energies of 22 transition metals missed by 0.4 eV per atom on average, and a compound carries its elements' errors in proportion.", "The states at the Fermi level are averaged over about 0.1 eV.", "A label such as Y1 counts that element's sites, in the structure's order.", "Our list of phases has no other structure of this formula, so none was compared."], "values": {"formation_energy_eV_per_atom": -1.162, "energy_above_hull_meV_per_atom": 75, "cohesive_energy_eV_per_atom": 5.81, "band_gap_eV": 0.0, "states_at_fermi_level_per_eV_per_atom": 0.15, "unenhanced_sommerfeld_coefficient_mJ_per_K2_per_mol_of_atoms": 0.36, "density_g_per_cm3": 5.36, "volume_Å3_per_atom": 20.66, "magnetic_order": "none", "formation_energy_with_spin_orbit_eV_per_atom": -1.163, "band_gap_with_spin_orbit_eV": 0.0, "states_at_fermi_level_with_spin_orbit_per_eV_per_atom": 0.15, "dimensions_of_bonding": 3, "is_polar": false, "nearest_neighbours_Å": {"Y–C": 2.51, "Y–S": 2.84, "Y–Sb": 3.23}, "neighbours": {"Y1": "3 C at 2.53 Å, 3 S at 2.84 Å and 10 Y (3 at 3.42, 6 at 3.70 and 1 at 3.76 Å) [YC₃S₃ octahedron, angles 81 to 94°]", "Y2": "3 C at 2.51 Å, 3 Sb at 3.23 Å and 9 Y (3 at 3.42 and 6 at 3.70 Å)", "C": "6 Y (3 at 2.51 and 3 at 2.53 Å)", "Sb": "6 Y at 3.23 Å", "S": "6 Y at 2.84 Å"}, "shortest_distances_of_other_pairs_Å": {"Sb–Sb": 3.7}, "lowest_mixture_of_other_formulas": [{"formula": "Y2CS", "space_group": "R-3m", "share_of_atoms": 0.5, "formation_energy_eV_per_atom": -1.54, "structure_is_from": "Alexandria"}, {"formula": "YSb", "space_group": "Fm-3m", "share_of_atoms": 0.2, "formation_energy_eV_per_atom": -1.399, "structure_is_from": "the Materials Project"}, {"formula": "Y3C4", "space_group": "P4/mnc", "share_of_atoms": 0.175, "formation_energy_eV_per_atom": -0.475, "structure_is_from": "the Materials Project"}, {"formula": "Y3CSb", "space_group": "Cmcm", "share_of_atoms": 0.125, "formation_energy_eV_per_atom": -0.834, "structure_is_from": "OQMD"}], "energy_above_that_mixture_meV_per_atom": 75}, "structure": {"cell": {"a": 3.7, "c": 13.945}, "sites": [["Y", "2g", 0, 0, 0.3654], ["Y", "2h", "1/3", "2/3", 0.174], ["C", "2i", "2/3", "1/3", 0.268], ["Sb", "1a", 0, 0, 0], ["S", "1d", "1/3", "2/3", 0.5]], "relaxed_in": "r²SCAN", "before_relaxation": {"source": "a calculated one from the Open Quantum Materials Database", "space_group": "P-6m2", "cell": {"a": 3.695, "c": 14.022}, "sites": [["Y", "2g", 0, 0, 0.3658], ["Y", "2h", "1/3", "2/3", 0.1751], ["C", "2i", "2/3", "1/3", 0.268], ["Sb", "1a", 0, 0, 0], ["S", "1d", "1/3", "2/3", 0.5]]}}, "notes_on_the_results": {"notes": ["Through its 3 C and 3 S, Y1 shares a face with 1 Y, edges with 9 Y, and corners with 9 Y (Y–C/S–Y 136 to 179°). Through its 3 C, Y2 shares edges with 3 Y, and corners with 9 Y (Y–C–Y 95 to 179°). That count leaves out Sb.", "The formation energy is relative to hcp Y (ferromagnetic in r²SCAN, unlike the real metal; the moments lower that metal by about 40 meV per Y atom), graphite, rhombohedral Sb and orthorhombic S₈.", "No lower state came from starting with parallel spins. The first, coarse run had moments, which died in the relaxation."]}, "run_times": {"relaxation_and_ground_state": ["The learned potential PET-MAD, first guess at the structure, which DFT may not use (8 atoms): 13 s on 4 vCPUs (AMD EPYC).", "r²SCAN single point, 5 runs (8 atoms): from 6 s (300 k-points, light settings) to 19 s (676 k-points) on 4 vCPUs, summing to 60 s.", "r²SCAN relaxation, 3 runs (8 atoms): from 10 s to 12 s (both of those: 300 k-points, spin-polarised, 5 steps) on 16 vCPUs, summing to 32 s.", "r²SCAN single point with band energies (8 atoms, 363 k-points, bands at 124 k-points): 12 s on 4 vCPUs (AMD EPYC).", "r²SCAN single point with density of states (8 atoms, 192 k-points, 1,536-point k-mesh for the density of states): 11 s on 4 vCPUs (AMD EPYC).", "r²SCAN+SOC single point with density of states (8 atoms, 192 k-points, 1,536-point k-mesh for the density of states): 14 s on 16 vCPUs (AMD EPYC).", "Together these used 19 vCPU-minutes."]}}